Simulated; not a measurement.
{"formula": "BeCdSn2As4", "space_group": "I-4", "property": "point defect", "of": {"defect": "Be vacancy"}, "method": {"name": "r²SCAN+rVV10 supercell at one k-point, searched from several starting structures in PBEsol, corrected for its size, and set against HSE06's band edges", "program": "VASP 6.6.1, with our DFT code for the band edges and the permittivity, and pydefect 0.10.1 for the correction"}, "notes": ["At a charge of 0 or above, the vacancy's holes can bond the anions around it in many ways. So further starting structures brought those anions together, or moved one towards the empty site. The most promising new structures, if any, were also relaxed in r²SCAN+rVV10, and count where it finds them clearly lower. A still lower one isn't ruled out.", "The remaining notes are on the crystal's structure and ground state.", "With spin–orbit coupling a gap in r²SCAN+rVV10 is usually too narrow, so it needn't be nearer the real one than the gap without."], "caution": "Some of these results are doubtful; see the notes after them.", "values": {"host_band_gap_eV": 0.83, "stable_charges": [0, -2], "further_charges_may_be_stable": true, "transition_levels": [{"charges": "0/-2", "above_valence_band_eV": 0.17, "below_conduction_band_eV": 0.67}], "formation_energy_with_fermi_level_at_valence_band_top_eV": {"+2": 1.96, "0": 1.57, "-1": 1.75, "-2": 1.91}, "formation_energy_with_fermi_level_in_mid_gap_eV": 1.07, "growth_for_these_energies": {"favours_the_defect": "most", "chemical_potentials_from_elements_at_0_K_eV": {"Be": -0.81}, "in_equilibrium_with": ["the phases into which the crystal would decompose, in its place", "solid BeSnAs₂ from the Materials Project", "solid SnAs from the Materials Project", "solid SnAs₃ (structure by analogy)"]}, "opposite_growth": {"chemical_potentials_from_elements_at_0_K_eV": {"Be": -0.31}, "in_equilibrium_with": ["the phases into which the crystal would decompose, in its place", "elemental Sn", "solid BeSnAs₂ from the Materials Project", "solid CdSnAs₂ from the Materials Project", "solid Cd₃As₂ from the Materials Project"], "adds_to_formation_energy_eV": 0.5}, "capture_of_a_carrier": {"charge_before": 0, "captures": "electron", "zero_phonon_line_eV": 0.66, "relaxation_energy_eV": 1.07, "mean_phonon_energy_meV": null, "huang_rhys_factor": null, "classical_barrier_to_nonradiative_capture_eV": null, "emission_peak_if_radiative_eV": null, "emission_width_at_300_K_eV": null}}, "structure": {"cell": {"a": 5.817, "c": 11.733}, "sites": [["Be", "2a", 0, 0, 0], ["Cd", "2c", 0, 0.5, 0.25], ["Sn", "2b", 0, 0, 0.5], ["Sn", "2d", 0, 0.5, 0.75], ["As", "8g", 0.2238, 0.2248, 0.8854]], "relaxed_in": "r²SCAN+rVV10", "starting_structure": "a calculated one from the Open Quantum Materials Database"}, "ground_state": {"method": "r²SCAN+rVV10", "program": "our DFT code", "energy_above_hull_meV_per_atom": 22, "magnetic_order": "none"}, "notes_on_the_results": {"notes": ["Charges from +2 to −2 were calculated, in a supercell of 48 atoms whose images lie 10.9 Å apart. There, at one mean-value k-point, away from Γ, VASP relaxed 20 defect structures with PBEsol, and then, with r²SCAN+rVV10, the best at each charge that the defect held. A relaxation stops, often at its first step in the second functional, once it is predicted to gain under 4 meV more in the first or 8 meV in the second, and that gain is counted. One that runs out of steps may have up to 50 meV left. The size correction (after Kumagai and Oba) uses a static permittivity of 13.9 to 14.1 by axis, from our DFT code's perturbation theory with r²SCAN. That functional gives this crystal a direct gap of only 0.51 eV, so the permittivity is a rough one, from a coarse k-mesh that avoids the points of high symmetry.", "Aligned by the mean electrostatic potential, HSE06's valence-band top lies 0.17 eV below r²SCAN+rVV10's, and its conduction-band bottom 0.19 eV above r²SCAN+rVV10's, whose gap is 0.48 eV with the supercell's settings. These values leave out spin–orbit coupling, which narrows the ground state's gap by 0.10 eV. Unless it is said below, a deep level stays put while those edges move, so its depth changes by that edge's shift.", "The level (0/−2) takes more than one electron at once, but there the charge −1 lies 0.01 eV higher, so near that a negative U isn't shown. No positive state was found to be stable in the gap (though the crossing (+1/0) lies only 0.05 eV inside the valence band).", "At a charge of −2, its 4 nearest As (at first 2.28 Å away) move about 0.2 Å inwards. At a charge of 0, one As atom nearby moves 2.1 Å, into the empty site, and then has 3 As at 2.47 to 2.54 Å.", "These energies put the crystal 22 meV per atom above its competing phases of other formulas, which is within the functional's error, so it is taken as level with them, which narrows the chemical potentials' range or fixes them.", "At a charge of 0 the defect can capture an electron from the conduction-band bottom, which frees 0.66 eV. The atoms then rearrange, by 21.3 amu^½ Å in mass-weighted distance, and give 1.07 eV to phonons, which is more than that, so it gives off no light. An atom moves by 1.5 Å or more, so that distance is too long if a like site lies nearer. By the forces that set off that motion, the phonons' mean energy is 7 meV, and so the Huang–Rhys factor is 159. The two states' parabolas cross 0.04 eV up, which is the classical barrier to capture without light. Any error in HSE06's gap passes into these energies. This capture is at the level (0/−1), 0.18 eV above the valence-band top and 0.66 eV below the conduction-band bottom. That isn't among the levels above, since the state at a charge of −1 misses being stable by 0.01 eV where it comes nearest. In that state, with one unpaired electron and 51% of the atoms' spin on five As, its 4 nearest As (at first 2.28 Å away) move about 0.15 Å inwards. One pair of parabolas doesn't describe so long a move, so the phonons' energy, the Huang–Rhys factor and the barrier can't be trusted. In our tests in GaN, this method's emission peaks were 0.15 to 0.9 eV too low.", "These numbers aren't settled, and are only for information. With the Fermi level at the valence-band top, the formation energy came out at 1.62 eV at a charge of +1.", "At a charge of +2, where it isn't stable, the last carriers may be the band's own, which only so small a cell holds near the defect. At a charge of 0 it has in effect become As on Be's site beside a vacancy of As. No barrier to that change was calculated, so a plain vacancy may persist, with other levels. Only the nearest neighbours are listed, so longer bonds may be left out.", "The remaining notes are on the crystal's structure and ground state.", "In r²SCAN+rVV10, a gap as narrow as this crystal's is often half the real one, or less."], "on_the_method": {"known_error": "This sort of defect wasn't checked systematically, but donors' levels deeper than 0.1 eV were 0.4 eV from measured ones on average, and anion vacancies' 0.6 eV; formation energies were 0.5 eV off for Schottky and Frenkel pairs, nearly all in halides, and a like calculation of neutral oxygen vacancies was 0.8 eV off."}}, "run_times": {"this_property": ["Our DFT code, r²SCAN single point, 2 runs (8 atoms): 9 s (4×4×4 k-mesh) and 15 s (200 k-points) on 4 vCPUs (AMD EPYC).", "Our DFT code, r²SCAN single point with band energies, 2 runs (8 atoms, 128 k-points): 10 s (bands at 3 k-points) and 24 s (bands at 97 k-points) on 4 vCPUs (AMD EPYC).", "Our DFT code, HSE06 single point with band energies (8 atoms, 75 k-points, bands at 1 k-point): 44 s on 16 vCPUs (AMD EPYC).", "Our DFT code, r²SCAN single point with band energies (8 atoms, 5×5×5 k-mesh, bands at 4 k-points): 15 s on 4 vCPUs (AMD EPYC).", "Our DFT code, r²SCAN DFPT permittivity and Born charges with their ground state (8 atoms, 4×4×4 k-mesh): 3.2 min on 16 vCPUs (AMD EPYC).", "Our DFT code, r²SCAN DFPT Γ-point phonons with their ground state (8 atoms, 4×4×4 k-mesh): 11 min on 16 vCPUs (AMD EPYC).", "pydefect, finite-size charge corrections, 20 runs: 2 to 4 s each on 4 vCPUs, summing to 49 s.", "Its runs, timed or not, include those on the perfect crystal, and any on an element, but not those behind its hull of competing phases."]}}